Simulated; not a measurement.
{"formula": "LaFeNiP2", "space_group": "I-4m2", "property": "altermagnetism and spin splitting", "method": {"name": "r²SCAN", "program": "dft", "known_error": "Its classing of a given order agreed with a second analysis for all 137 antiferromagnets in our tests, so it is as sure as the calculated order and structure."}, "notes": ["In the calculated order, spins are opposed in all of the Fe–Fe pairs at 3.85 Å and in none at 5.45 Å. The real crystal's pattern can be another.", "The remaining notes are on the crystal's structure and ground state.", "r²SCAN can give a metal moments that are too large, or that the real one lacks, and can choose the wrong order."], "structure": {"cell": {"a": 3.853, "c": 11.108}, "sites": [["La", "2a", 0, 0, 0], ["Fe", "2c", 0, 0.5, 0.25], ["Ni", "2d", 0, 0.5, 0.75], ["P", "4e", 0, 0, 0.3546]], "relaxed_in": "r²SCAN", "starting_structure": "a calculated one from the Alexandria database"}, "values": {"is_altermagnet": false, "largest_spin_moment_within_a_sphere_μB": 2.27}, "ground_state": {"method": "r²SCAN", "program": "dft", "energy_above_hull_meV_per_atom": 0, "magnetic_order": "antiferromagnetic"}, "notes_on_the_results": {"notes": ["It isn't an altermagnet, since a translation takes one spin's atoms to the other's, which makes the two spins' bands the same at every k-point. None of the orders that were searched is one."]}}